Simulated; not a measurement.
{"material": "amorphous SiO₂/largely crystalline HfO₂ with an oxide layer of 50% La and 50% Th", "family": "dipole layers between amorphous silica and largely crystalline hafnia", "design": {"dopant": "Th", "codopant": "La", "share": 50}, "added_cations_1e14_per_cm2": {"La": 3.63, "Th": 3.63}, "method": "Learned potentials made this structure. NEP89 quenched the two films, and PET-MAD relaxed them, and then, with every mass set to 25 u, melted the middle of the stack at 5000 K, held it at 3200 K for 4.5 ps, cooled it to 1400 K in 9 ps and then to 100 K, and relaxed it. r²SCAN at 500 eV (PAW, Γ point, dipole correction) then relaxed it for up to 12 steps, towards 0.12 eV/Å. Atoms tagged 0 stayed where the potentials put them, and those tagged 2 moved as one body. The undoped stacks' and crystalline oxides' values were calculated beforehand in the DFT code, with the same PAW files. A threshold shift is the vacuum step of a blank, which is the same stack with a layer of HfO₂, less this stack's.", "check_against_measurements": "This method missed its check: for six elements, differences between mean shifts were 0.32 V off, where 0.25 was allowed and predicting no change gives 0.44. That supports a large change's direction, and not its size. The other quantities are unchecked. No measured shift was compared for Th.", "limits": "There is no silicon channel, gate metal or fixed charge, and the layer was put at the interface by hand. The potentials have no explicit long-range electrostatics. PET-MAD's energies favour large dipoles more than r²SCAN's do, so it probably exaggerates differences between layers. The slab's free faces can set its gap. The melt's height is fixed by an assumed volume for each oxide, which the added thickness mostly repeats.", "note": "This is one small glass. Its step scatters from glass to glass by 0.6 to 1.2 V, depending on the layer, so only the mean of many is a prediction. A state's shares are as the DFT code divides it among the atoms, and another division would give other shares.", "zero_of_the_shifts": "The blank only adds HfO₂ to HfO₂, which should shift nothing, yet its vacuum step lies 0.26 ± 0.05 V from that of the stack with no layer, for an unknown cause. So the zero of these shifts is unsure by about that much, and those from the blank were mostly more negative than the measured ones.", "threshold_shift_of_all_cells_V": {"mean": -0.472, "standard_error": 0.069, "cells": 128, "mean_from_the_stack_with_no_layer": -0.207}, "r2SCAN": {"vacuum_step_hafnia_less_silica_eV": 1.119, "slab_gap_eV": 3.082, "highest_filled_state_shares": {"O": 0.96, "Si": 0.0, "Hf": 0.04, "Th": 0.0, "La": 0.0}, "lowest_empty_state_shares": {"O": 0.74, "Si": 0.21, "Hf": 0.0, "Th": 0.01, "La": 0.04}, "threshold_shift_V": -2.414, "largest_force_left_eV_per_angstrom": 0.092, "dopants": {"La": {"effective_coordination_number": 3.77, "oxygen_bond_angstrom": 2.328, "share_of_its_oxygens_on_Si": 0.44, "share_of_its_oxygens_on_Hf": 0.5}, "Th": {"effective_coordination_number": 6.11, "oxygen_bond_angstrom": 2.362, "share_of_its_oxygens_on_Si": 0.28, "share_of_its_oxygens_on_Hf": 0.72}}, "Si_O_Si_bridges": 43, "oxygens_on_one_Si": 10, "O_O_bonds": 0}, "structure_from_the_learned_potentials": {"cell_angstrom": [10.5, 10.5, 30.0], "elements": "O O Si O O O O Si O O O Si O O O Si O Si Si O O O O O O O Si O Si Si O O O Si O O Si O Si O Si O O O O Si O O Si O Si O O O O Si O O Si O O Si Si O O Si Si O Si Si O O O O Hf O O O O O O O O O Hf Hf O Hf Hf O O Hf O Hf O O O Hf O Hf Hf O O O O O O Hf Hf O O O Hf Hf O O Hf O Hf O O Hf O O O Hf O O O O Hf Hf O Hf O O O Hf O O O O Hf Hf O O O O Th O O O O O O La O Th La Th La O La Th O O", "tags": "1000100110000110010010110010011010101111100110011111001110000100111100112212111222122212111221121121212122212211121212112222122111122211211121211111111111111111111111", "positions_angstrom": [[6.46, 9.127, 10.137], [10.329, 9.98, 5.687], [3.38, 1.358, 6.39], [6.757, 5.049, 8.584], [0.805, 9.501, 10.148], [6.169, 8.656, 5.887], [4.841, 9.188, 8.069], [3.311, 8.464, 11.85], [4.314, 5.746, 13.258], [3.032, 5.545, 5.462], [8.821, 7.913, 5.763], [7.364, 7.682, 6.43], [7.902, 3.769, 6.615], [8.264, 7.32, 10.694], [3.096, 1.995, 10.512], [0.332, 0.782, 6.505], [10.494, 8.426, 7.795], [4.18, 2.075, 9.356], [10.331, 9.633, 8.884], [9.469, 2.91, 8.611], [9.074, 4.402, 10.824], [4.723, 3.605, 9.211], [2.74, 4.382, 11.623], [5.289, 0.859, 9.627], [10.488, 4.592, 6.907], [1.016, 7.548, 5.496], [10.192, 3.672, 9.932], [3.54, 8.05, 6.124], [9.413, 3.357, 7.05], [3.808, 5.602, 11.721], [0.597, 3.227, 14.904], [0.295, 0.471, 8.109], [0.65, 2.818, 10.936], [10.304, 8.426, 6.165], [5.077, 5.598, 10.705], [1.853, 0.997, 6.069], [0.567, 9.626, 11.76], [9.611, 6.045, 12.877], [4.012, 7.061, 14.254], [7.222, 4.973, 12.956], [2.171, 2.813, 11.551], [9.912, 2.078, 6.183], [6.963, 6.157, 6.126], [6.744, 3.511, 10.842], [0.752, 4.77, 9.358], [3.625, 4.202, 6.228], [1.872, 6.428, 7.627], [2.083, 9.382, 12.379], [7.774, 8.35, 9.54], [3.929, 9.21, 10.563], [5.901, 4.488, 9.849], [10.477, 0.471, 12.31], [3.558, 1.579, 7.997], [3.666, 2.724, 5.538], [5.183, 0.842, 12.458], [5.058, 9.716, 9.557], [4.904, 6.879, 15.575], [4.324, 0.111, 5.923], [2.386, 6.914, 6.143], [5.187, 4.408, 6.595], [7.48, 7.823, 8.03], [8.912, 7.337, 12.255], [4.714, 9.126, 6.468], [2.556, 3.998, 7.451], [10.123, 8.398, 12.159], [7.955, 3.983, 11.966], [7.775, 9.216, 14.286], [2.478, 6.96, 14.715], [6.7, 4.818, 6.972], [1.29, 4.928, 7.863], [8.448, 2.614, 12.65], [8.797, 9.635, 9.433], [6.407, 5.777, 24.474], [1.157, 8.531, 22.713], [1.119, 5.573, 20.36], [1.149, 5.803, 22.522], [9.868, 9.536, 20.781], [1.304, 5.002, 18.44], [8.452, 1.605, 15.937], [4.661, 8.533, 22.702], [4.66, 0.558, 22.517], [6.408, 0.527, 24.469], [8.266, 4.823, 18.533], [2.905, 5.778, 24.468], [9.91, 9.651, 23.011], [8.156, 1.814, 24.106], [8.036, 1.985, 19.019], [8.156, 7.063, 24.104], [5.309, 9.798, 16.794], [3.787, 8.68, 17.937], [8.849, 4.64, 16.082], [4.657, 1.816, 24.1], [4.656, 3.281, 22.711], [1.164, 9.002, 19.927], [9.948, 6.684, 19.578], [9.907, 8.216, 24.538], [9.068, 7.34, 16.76], [8.224, 5.572, 20.372], [6.405, 8.218, 24.525], [4.66, 4.559, 20.15], [4.657, 7.068, 24.095], [7.234, 7.271, 20.086], [6.405, 2.968, 24.535], [6.604, 9.109, 15.355], [1.153, 3.279, 22.711], [9.904, 5.774, 24.474], [8.163, 8.528, 22.713], [9.814, 5.747, 17.561], [9.902, 4.398, 23.004], [9.904, 2.966, 24.531], [2.18, 7.204, 19.877], [10.306, 2.894, 17.82], [4.573, 2.622, 17.043], [2.904, 4.399, 23.004], [7.758, 7.868, 13.306], [2.91, 8.217, 24.525], [8.145, 2.992, 17.326], [9.91, 0.525, 24.483], [2.386, 10.441, 17.293], [9.053, 9.937, 18.33], [2.905, 2.967, 24.531], [2.91, 9.65, 23.0], [8.163, 0.552, 22.526], [4.658, 5.803, 22.518], [2.899, 9.473, 20.826], [1.155, 1.814, 24.103], [2.912, 0.526, 24.467], [2.788, 4.47, 20.87], [2.607, 1.878, 16.465], [1.164, 8.481, 17.747], [1.371, 3.486, 16.728], [6.407, 4.399, 23.005], [8.154, 3.274, 22.711], [1.154, 7.065, 24.102], [6.362, 9.132, 18.387], [6.389, 9.691, 20.892], [8.155, 5.802, 22.522], [9.947, 9.157, 16.825], [6.309, 3.631, 16.553], [3.51, 9.659, 15.663], [1.153, 0.556, 22.522], [0.735, 0.092, 16.036], [6.414, 9.65, 23.0], [7.913, 9.098, 19.797], [3.336, 4.326, 16.677], [4.297, 0.684, 17.896], [4.685, 3.119, 18.935], [5.21, 1.186, 15.585], [2.904, 6.564, 17.26], [7.78, 0.039, 13.372], [9.26, 9.377, 14.92], [2.311, 2.207, 13.009], [0.89, 5.554, 16.167], [6.519, 4.538, 20.872], [4.266, 8.352, 13.184], [7.019, 5.544, 15.165], [1.326, 0.292, 19.004], [4.723, 8.343, 20.022], [7.147, 0.96, 11.508], [9.815, 1.291, 14.36], [0.943, 5.312, 13.905], [4.52, 6.158, 18.998], [9.938, 1.679, 19.917], [3.766, 0.67, 14.003], [2.91, 6.945, 11.437], [9.936, 4.381, 20.873]]}, "structure_after_r2SCAN": {"cell_angstrom": [10.5, 10.5, 30.0], "elements": "O O Si O O O O Si O O O Si O O O Si O Si Si O O O O O O O Si O Si Si O O O Si O O Si O Si O Si O O O O Si O O Si O Si O O O O Si O O Si O O Si Si O O Si Si O Si Si O O O O Hf O O O O O O O O O Hf Hf O Hf Hf O O Hf O Hf O O O Hf O Hf Hf O O O O O O Hf Hf O O O Hf Hf O O Hf O Hf O O Hf O O O Hf O O O O Hf Hf O Hf O O O Hf O O O O Hf Hf O O O O Th O O O O O O La O Th La Th La O La Th O O", "tags": "1000100110000110010010110010011010101111100110011111001110000100111100112212111222122212111221121121212122212211121212112222122111122211211121211111111111111111111111", "positions_angstrom": [[6.454, 9.152, 10.121], [10.329, 9.98, 5.687], [3.38, 1.358, 6.39], [6.757, 5.049, 8.584], [0.82, 9.452, 10.117], [6.169, 8.656, 5.887], [4.841, 9.188, 8.069], [3.29, 8.52, 11.799], [4.225, 5.791, 13.19], [3.032, 5.545, 5.462], [8.821, 7.913, 5.763], [7.364, 7.682, 6.43], [7.902, 3.769, 6.615], [8.271, 7.352, 10.665], [3.041, 2.001, 10.458], [0.332, 0.782, 6.505], [10.494, 8.426, 7.795], [4.178, 2.084, 9.359], [10.331, 9.633, 8.884], [9.469, 2.91, 8.611], [9.018, 4.462, 10.744], [4.723, 3.605, 9.211], [2.734, 4.416, 11.518], [5.313, 0.888, 9.575], [10.488, 4.592, 6.907], [1.016, 7.548, 5.496], [10.163, 3.718, 9.923], [3.54, 8.05, 6.124], [9.413, 3.357, 7.05], [3.761, 5.669, 11.645], [0.642, 3.324, 14.813], [0.295, 0.471, 8.109], [0.621, 2.875, 10.921], [10.304, 8.426, 6.165], [5.033, 5.676, 10.628], [1.853, 0.997, 6.069], [0.561, 9.642, 11.724], [9.614, 6.011, 12.74], [3.998, 7.139, 14.172], [7.195, 5.098, 12.921], [2.152, 2.853, 11.503], [9.912, 2.078, 6.183], [6.963, 6.157, 6.126], [6.715, 3.588, 10.869], [0.733, 4.806, 9.346], [3.625, 4.202, 6.228], [1.872, 6.428, 7.627], [2.078, 9.442, 12.351], [7.766, 8.381, 9.533], [3.897, 9.286, 10.519], [5.876, 4.525, 9.852], [10.421, 0.506, 12.156], [3.558, 1.579, 7.997], [3.666, 2.724, 5.538], [5.203, 0.982, 12.326], [5.064, 9.755, 9.549], [4.898, 6.957, 15.481], [4.324, 0.111, 5.923], [2.386, 6.914, 6.143], [5.187, 4.408, 6.595], [7.48, 7.823, 8.03], [8.934, 7.349, 12.214], [4.714, 9.126, 6.468], [2.556, 3.998, 7.451], [10.16, 8.393, 12.151], [7.951, 4.099, 11.966], [7.822, 9.28, 14.203], [2.463, 7.113, 14.617], [6.7, 4.818, 6.972], [1.29, 4.928, 7.863], [8.479, 2.732, 12.626], [8.788, 9.664, 9.397], [6.499, 5.892, 24.325], [1.249, 8.646, 22.564], [1.196, 5.666, 20.236], [1.241, 5.918, 22.373], [9.949, 9.644, 20.648], [1.361, 5.066, 18.331], [8.5, 1.693, 15.808], [4.753, 8.648, 22.552], [4.752, 0.672, 22.367], [6.499, 0.642, 24.32], [8.33, 4.924, 18.394], [2.997, 5.893, 24.318], [10.002, 9.766, 22.862], [8.247, 1.929, 23.957], [8.088, 2.082, 18.88], [8.248, 7.178, 23.954], [5.382, 9.886, 16.715], [3.895, 8.76, 17.83], [8.912, 4.752, 15.964], [4.749, 1.93, 23.951], [4.748, 3.396, 22.562], [1.247, 9.108, 19.806], [10.005, 6.798, 19.441], [9.999, 8.33, 24.389], [9.133, 7.44, 16.616], [8.287, 5.67, 20.239], [6.497, 8.333, 24.376], [4.742, 4.62, 20.04], [4.749, 7.182, 23.946], [7.293, 7.363, 19.946], [6.497, 3.083, 24.386], [6.651, 9.161, 15.269], [1.245, 3.393, 22.561], [9.996, 5.888, 24.325], [8.255, 8.642, 22.564], [9.878, 5.861, 17.454], [9.994, 4.512, 22.854], [9.996, 3.081, 24.382], [2.237, 7.293, 19.688], [10.366, 2.969, 17.703], [4.638, 2.737, 16.935], [2.995, 4.514, 22.854], [7.815, 7.888, 13.286], [3.002, 8.332, 24.375], [8.222, 3.085, 17.195], [10.002, 0.64, 24.333], [2.451, 10.546, 17.166], [9.146, 10.019, 18.196], [2.996, 3.082, 24.381], [3.002, 9.765, 22.85], [8.254, 0.667, 22.376], [4.75, 5.918, 22.369], [2.989, 9.549, 20.683], [1.247, 1.929, 23.953], [3.003, 0.641, 24.318], [2.862, 4.585, 20.731], [2.682, 1.97, 16.317], [1.252, 8.592, 17.593], [1.431, 3.575, 16.634], [6.499, 4.514, 22.856], [8.245, 3.389, 22.562], [1.246, 7.18, 23.953], [6.465, 9.236, 18.268], [6.489, 9.776, 20.748], [8.246, 5.917, 22.372], [10.034, 9.253, 16.697], [6.375, 3.739, 16.456], [3.584, 9.752, 15.545], [1.244, 0.671, 22.372], [0.796, 0.208, 15.892], [6.505, 9.765, 22.851], [8.02, 9.176, 19.68], [3.396, 4.413, 16.582], [4.344, 0.785, 17.769], [4.75, 3.186, 18.825], [5.311, 1.283, 15.484], [2.968, 6.656, 17.208], [7.781, 0.068, 13.25], [9.31, 9.49, 14.806], [2.274, 2.25, 12.957], [0.957, 5.633, 16.08], [6.607, 4.636, 20.729], [4.3, 8.394, 13.078], [7.075, 5.724, 15.16], [1.401, 0.389, 18.877], [4.831, 8.43, 19.924], [7.188, 1.069, 11.444], [9.892, 1.394, 14.266], [0.972, 5.404, 13.841], [4.594, 6.229, 18.895], [9.98, 1.786, 19.83], [3.842, 0.778, 13.944], [2.865, 7.013, 11.348], [10.015, 4.481, 20.716]]}, "run_times": ["melt and quench of 2 cells with the learned potential PET-MAD, 64 runs (166 atoms): 2,621 to 6,286 s each on 4 vCPUs (AMD EPYC, Intel Xeon).", "r²SCAN relaxation, 128 runs (166 atoms): 142 to 2,035 s each on 16 vCPUs (AMD EPYC, Intel Xeon).", "HSE06 single point, 4 runs (166 atoms): 445 to 639 s each on 16 vCPUs (AMD EPYC)."]}